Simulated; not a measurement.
{"material": "amorphous SiO₂/largely crystalline HfO₂ with an oxide layer of 50% Lu and 50% V", "family": "dipole layers between amorphous silica and largely crystalline hafnia", "design": {"dopant": "V", "codopant": "Lu", "share": 50}, "added_cations_1e14_per_cm2": {"Lu": 3.63, "V": 3.63}, "method": "Learned potentials made this structure. NEP89 quenched the two films, and PET-MAD relaxed them, and then, with every mass set to 25 u, melted the middle of the stack at 5000 K, held it at 3200 K for 4.5 ps, cooled it to 1400 K in 9 ps and then to 100 K, and relaxed it. r²SCAN at 500 eV (PAW, Γ point, dipole correction) then relaxed it for up to 12 steps, towards 0.12 eV/Å. Atoms tagged 0 stayed where the potentials put them, and those tagged 2 moved as one body. The undoped stacks' and crystalline oxides' values were calculated beforehand in the DFT code, with the same PAW files. A threshold shift is the vacuum step of a blank, which is the same stack with a layer of HfO₂, less this stack's.", "check_against_measurements": "This method missed its check: for six elements, differences between mean shifts were 0.32 V off, where 0.25 was allowed and predicting no change gives 0.44. That supports a large change's direction, and not its size. The other quantities are unchecked. No measured shift was compared for Lu. No measured shift was compared for V.", "limits": "There is no silicon channel, gate metal or fixed charge, and the layer was put at the interface by hand. The potentials have no explicit long-range electrostatics. PET-MAD's energies favour large dipoles more than r²SCAN's do, so it probably exaggerates differences between layers. The slab's free faces can set its gap. The melt's height is fixed by an assumed volume for each oxide, which the added thickness mostly repeats.", "note": "This is one small glass. Its step scatters from glass to glass by 0.6 to 1.2 V, depending on the layer, so only the mean of many is a prediction. A state's shares are as the DFT code divides it among the atoms, and another division would give other shares.", "zero_of_the_shifts": "The blank only adds HfO₂ to HfO₂, which should shift nothing, yet its vacuum step lies 0.26 ± 0.05 V from that of the stack with no layer, for an unknown cause. So the zero of these shifts is unsure by about that much, and those from the blank were mostly more negative than the measured ones. This layer's mean shift is negative from the blank and positive from the stack with no layer, so the calculation doesn't show which way it moves a threshold.", "threshold_shift_of_all_cells_V": {"mean": -0.132, "standard_error": 0.076, "cells": 128, "mean_from_the_stack_with_no_layer": 0.132}, "r2SCAN": {"vacuum_step_hafnia_less_silica_eV": -0.606, "slab_gap_eV": 2.299, "highest_filled_state_shares": {"O": 0.94, "Si": 0.0, "Hf": 0.05, "Lu": 0.01, "V": 0.0}, "lowest_empty_state_shares": {"O": 0.28, "Si": 0.01, "Hf": 0.01, "Lu": 0.01, "V": 0.69}, "threshold_shift_V": -1.171, "largest_force_left_eV_per_angstrom": 0.113, "dopants": {"Lu": {"effective_coordination_number": 4.8, "oxygen_bond_angstrom": 2.158, "share_of_its_oxygens_on_Si": 0.5, "share_of_its_oxygens_on_Hf": 0.45}, "V": {"effective_coordination_number": 3.82, "oxygen_bond_angstrom": 1.703, "share_of_its_oxygens_on_Si": 0.31, "share_of_its_oxygens_on_Hf": 0.44}}, "Si_O_Si_bridges": 37, "oxygens_on_one_Si": 22, "O_O_bonds": 0}, "structure_from_the_learned_potentials": {"cell_angstrom": [10.5, 10.5, 30.0], "elements": "O O Si O Si Si Si O O O O Si O O O O O O O Si O Si O Si O Si Si O O Si O Si O O O O O Si O O Si O Si Si O O Si O O O O Si Si O O O Si O Si O O O O O O O O Si O Si Si O O O O O Hf O O Hf Hf Hf O O Hf O O O O O Hf O O Hf Hf Hf Hf O O O O O Hf O Hf O O O Hf O O O O O O O Hf Hf Hf Hf Hf O Hf Hf O O O O O O Hf O O Hf O O O Hf O O Hf O O O O O Lu O O O O V O O O O O Lu O O Lu V V O O O Lu V", "tags": "101011100100100101101010100100100100001110111010000001001110011101100010112121111111211222211212121111211221211222221111112121111111211112211111111111111111111111111111", "positions_angstrom": [[7.19, 1.379, 11.624], [4.858, 1.587, 7.659], [4.733, 6.54, 9.519], [4.294, 5.002, 6.737], [10.025, 1.261, 10.851], [3.597, 2.213, 11.506], [8.383, 4.934, 16.626], [9.667, 4.363, 6.142], [8.791, 8.791, 8.285], [1.01, 0.776, 10.534], [9.619, 6.216, 7.805], [8.195, 3.984, 6.763], [1.186, 5.748, 11.231], [8.882, 0.385, 5.191], [7.023, 5.058, 6.406], [9.681, 2.771, 10.427], [2.601, 3.229, 5.926], [5.771, 6.156, 13.62], [7.281, 3.837, 10.851], [2.325, 1.642, 6.027], [2.885, 7.957, 20.319], [7.65, 1.052, 6.036], [4.401, 9.401, 18.445], [9.894, 7.629, 8.542], [3.584, 6.98, 15.275], [5.708, 5.776, 6.994], [1.197, 8.036, 6.266], [6.945, 1.157, 17.239], [0.794, 8.129, 7.863], [0.125, 5.529, 6.711], [3.672, 5.536, 10.213], [8.999, 10.402, 8.291], [2.305, 1.253, 7.63], [8.474, 0.726, 15.137], [0.942, 1.291, 5.284], [7.701, 0.554, 7.588], [5.988, 5.991, 8.582], [3.509, 1.893, 8.536], [4.1, 8.366, 12.993], [3.108, 8.917, 10.698], [2.652, 5.068, 11.399], [0.524, 9.231, 5.413], [4.483, 8.628, 11.399], [1.72, 3.319, 20.72], [9.696, 0.938, 12.398], [8.339, 3.732, 8.359], [10.13, 8.106, 16.278], [3.242, 3.494, 8.546], [4.696, 9.592, 7.102], [5.389, 7.23, 6.333], [7.774, 2.646, 5.984], [4.857, 0.524, 6.401], [4.173, 8.086, 7.01], [9.301, 5.284, 10.18], [3.883, 7.493, 8.504], [3.593, 0.827, 5.418], [8.616, 3.868, 9.941], [5.334, 7.4, 10.756], [10.137, 6.214, 11.167], [1.544, 5.079, 7.371], [6.196, 0.616, 5.503], [5.544, 9.838, 11.401], [2.54, 3.468, 11.451], [10.236, 7.605, 10.161], [0.556, 6.672, 5.645], [9.132, 0.27, 9.85], [8.18, 4.983, 18.233], [10.387, 0.167, 5.77], [2.803, 8.039, 6.15], [2.924, 4.26, 7.141], [6.61, 2.898, 11.984], [10.269, 0.291, 7.381], [5.063, 2.831, 21.636], [8.612, 1.032, 21.86], [6.142, 4.499, 22.986], [5.047, 9.751, 21.554], [1.867, 6.246, 23.963], [5.089, 6.253, 21.5], [9.187, 8.147, 14.945], [1.824, 6.152, 20.022], [9.948, 10.257, 13.961], [1.484, 0.498, 16.715], [9.361, 8.194, 17.712], [8.702, 8.28, 21.989], [9.552, 0.997, 23.74], [10.458, 6.915, 20.094], [5.17, 7.144, 17.257], [6.14, 0.999, 22.993], [8.338, 2.747, 24.087], [3.196, 7.997, 23.924], [7.03, 6.251, 22.368], [3.171, 5.66, 12.832], [9.898, 4.984, 16.107], [1.867, 9.743, 23.966], [4.093, 7.997, 22.093], [7.03, 2.748, 22.368], [8.667, 10.437, 17.081], [8.336, 6.241, 24.083], [8.41, 10.372, 19.096], [0.543, 4.904, 18.63], [7.929, 6.408, 20.483], [2.621, 6.207, 22.084], [9.554, 4.497, 23.728], [7.96, 9.279, 12.847], [1.238, 5.389, 16.879], [3.192, 0.995, 23.914], [0.115, 2.739, 23.024], [7.586, 3.556, 16.267], [7.03, 9.749, 22.371], [8.488, 4.41, 21.962], [2.948, 4.313, 20.202], [8.335, 9.743, 24.093], [0.114, 6.244, 23.027], [0.114, 9.743, 23.036], [6.139, 7.999, 22.994], [0.827, 4.492, 24.8], [4.147, 4.556, 22.106], [4.149, 1.021, 22.037], [6.121, 10.196, 19.083], [9.324, 4.99, 20.006], [6.837, 2.023, 15.17], [1.085, 0.812, 14.7], [9.552, 7.997, 23.736], [9.021, 8.371, 19.947], [3.194, 4.499, 23.912], [0.628, 4.481, 21.061], [0.099, 9.822, 20.278], [2.6, 9.74, 22.128], [6.312, 1.459, 19.908], [1.014, 2.057, 20.037], [3.306, 8.261, 17.238], [3.355, 0.851, 20.225], [0.827, 0.997, 24.81], [9.692, 1.227, 19.939], [6.204, 8.275, 15.04], [5.028, 2.96, 11.752], [4.864, 2.42, 15.541], [1.866, 2.744, 23.961], [0.826, 7.991, 24.808], [7.023, 8.968, 20.388], [2.156, 9.831, 20.04], [2.492, 6.55, 18.117], [8.687, 2.975, 19.763], [2.543, 2.766, 22.062], [6.034, 0.47, 13.885], [7.008, 9.058, 17.435], [6.9, 2.94, 18.466], [7.027, 3.15, 13.512], [9.353, 6.51, 12.495], [10.432, 9.716, 16.083], [2.948, 9.723, 15.848], [3.857, 3.064, 16.773], [1.774, 9.476, 18.072], [2.71, 4.236, 16.193], [0.918, 9.235, 12.921], [10.2, 1.116, 17.78], [3.675, 1.453, 10.054], [2.698, 10.118, 13.793], [2.831, 1.826, 17.37], [7.598, 6.226, 15.934], [7.797, 7.147, 13.726], [6.551, 7.645, 16.512], [6.75, 10.445, 12.484], [3.311, 1.145, 12.625], [4.893, 3.621, 17.958], [0.974, 7.27, 16.163], [1.142, 9.275, 10.843], [4.209, 6.714, 13.773]]}, "structure_after_r2SCAN": {"cell_angstrom": [10.5, 10.5, 30.0], "elements": "O O Si O Si Si Si O O O O Si O O O O O O O Si O Si O Si O Si Si O O Si O Si O O O O O Si O O Si O Si Si O O Si O O O O Si Si O O O Si O Si O O O O O O O O Si O Si Si O O O O O Hf O O Hf Hf Hf O O Hf O O O O O Hf O O Hf Hf Hf Hf O O O O O Hf O Hf O O O Hf O O O O O O O Hf Hf Hf Hf Hf O Hf Hf O O O O O O Hf O O Hf O O O Hf O O Hf O O O O O Lu O O O O V O O O O O Lu O O Lu V V O O O Lu V", "tags": "101011100100100101101010100100100100001110111010000001001110011101100010112121111111211222211212121111211221211222221111112121111111211112211111111111111111111111111111", "positions_angstrom": [[7.431, 1.506, 11.643], [4.858, 1.587, 7.659], [4.808, 6.612, 9.526], [4.294, 5.002, 6.737], [10.152, 1.152, 10.762], [3.828, 2.344, 11.502], [8.842, 5.109, 16.622], [9.667, 4.363, 6.142], [8.791, 8.791, 8.285], [1.081, 0.551, 10.368], [9.619, 6.216, 7.805], [8.195, 3.984, 6.763], [1.433, 5.955, 11.337], [8.882, 0.385, 5.191], [7.023, 5.058, 6.406], [9.88, 2.656, 10.258], [2.601, 3.229, 5.926], [6.102, 6.332, 13.627], [7.591, 3.951, 10.889], [2.325, 1.642, 6.027], [3.405, 8.215, 20.313], [7.65, 1.052, 6.036], [4.838, 9.665, 18.479], [9.894, 7.629, 8.542], [4.002, 7.175, 15.327], [5.708, 5.776, 6.994], [1.197, 8.036, 6.266], [7.391, 1.412, 17.27], [0.794, 8.129, 7.863], [0.125, 5.529, 6.711], [3.82, 5.604, 10.286], [8.999, 10.402, 8.291], [2.305, 1.253, 7.63], [8.845, 0.903, 15.134], [0.942, 1.291, 5.284], [7.701, 0.554, 7.588], [5.988, 5.991, 8.582], [3.509, 1.893, 8.536], [4.376, 8.442, 12.977], [3.381, 9.093, 10.706], [2.855, 5.172, 11.516], [0.524, 9.231, 5.413], [4.752, 8.748, 11.388], [2.254, 3.57, 20.722], [9.944, 0.971, 12.352], [8.339, 3.732, 8.359], [10.51, 8.289, 16.277], [3.242, 3.494, 8.546], [4.696, 9.592, 7.102], [5.389, 7.23, 6.333], [7.774, 2.646, 5.984], [4.857, 0.524, 6.401], [4.173, 8.086, 7.01], [9.733, 5.139, 10.124], [3.883, 7.493, 8.504], [3.593, 0.827, 5.418], [8.849, 3.826, 9.895], [5.515, 7.511, 10.673], [10.334, 6.193, 11.148], [1.544, 5.079, 7.371], [6.196, 0.616, 5.503], [5.835, 9.93, 11.449], [2.727, 3.572, 11.541], [10.294, 7.577, 10.144], [0.556, 6.672, 5.645], [9.099, 0.253, 9.851], [8.654, 5.134, 18.233], [10.387, 0.167, 5.77], [2.803, 8.039, 6.15], [2.924, 4.26, 7.141], [6.841, 3.021, 11.977], [10.269, 0.291, 7.381], [5.616, 3.107, 21.638], [9.164, 1.256, 21.866], [6.701, 4.761, 22.983], [5.612, 10.014, 21.469], [2.426, 6.507, 23.96], [5.65, 6.516, 21.488], [9.606, 8.34, 14.908], [2.35, 6.407, 20.027], [10.301, 10.397, 13.98], [1.886, 0.683, 16.701], [9.738, 8.314, 17.711], [9.253, 8.518, 21.99], [10.111, 1.258, 23.738], [10.987, 7.146, 20.09], [5.625, 7.362, 17.337], [6.699, 1.26, 22.99], [8.897, 3.008, 24.084], [3.755, 8.259, 23.921], [7.589, 6.513, 22.365], [3.448, 5.745, 12.926], [10.36, 5.15, 16.115], [2.426, 10.004, 23.963], [4.645, 8.252, 22.084], [7.589, 3.01, 22.365], [9.066, 10.689, 17.115], [8.895, 6.503, 24.08], [8.889, 10.605, 19.125], [1.036, 5.119, 18.628], [8.474, 6.64, 20.476], [3.186, 6.474, 22.083], [10.113, 4.759, 23.725], [8.254, 9.359, 12.848], [1.696, 5.624, 16.88], [3.751, 1.256, 23.911], [0.674, 3.001, 23.022], [8.016, 3.758, 16.223], [7.589, 10.01, 22.368], [9.039, 4.676, 21.974], [3.47, 4.57, 20.19], [8.894, 10.004, 24.091], [0.673, 6.506, 23.024], [0.673, 10.004, 23.033], [6.698, 8.26, 22.992], [1.386, 4.754, 24.798], [4.702, 4.826, 22.111], [4.706, 1.293, 22.024], [6.566, 10.401, 19.204], [9.84, 5.205, 19.995], [7.216, 2.206, 15.194], [1.435, 0.944, 14.675], [10.111, 8.259, 23.734], [9.558, 8.595, 19.95], [3.753, 4.76, 23.91], [1.157, 4.729, 21.067], [0.627, 10.069, 20.266], [3.176, 10.002, 22.121], [6.836, 1.681, 19.973], [1.525, 2.3, 20.068], [3.778, 8.519, 17.264], [3.9, 1.131, 20.224], [1.386, 1.259, 24.807], [10.205, 1.459, 19.932], [6.618, 8.451, 15.124], [5.274, 3.1, 11.628], [5.246, 2.567, 15.578], [2.425, 3.006, 23.958], [1.385, 8.253, 24.805], [7.567, 9.158, 20.411], [2.704, 10.102, 20.037], [2.931, 6.821, 18.1], [9.146, 3.192, 19.838], [3.094, 3.031, 22.058], [6.404, 0.587, 13.922], [7.417, 9.322, 17.484], [7.343, 3.168, 18.507], [7.231, 3.292, 13.507], [9.507, 6.469, 12.451], [10.8, 9.903, 16.132], [3.375, 9.93, 15.835], [4.269, 3.263, 16.799], [2.232, 9.718, 18.08], [3.215, 4.502, 16.2], [1.236, 9.327, 12.942], [10.643, 1.357, 17.774], [3.746, 1.541, 10.074], [3.029, 10.234, 13.772], [3.175, 2.063, 17.357], [8.041, 6.42, 15.978], [8.132, 7.295, 13.786], [7.008, 7.858, 16.603], [7.064, 10.552, 12.506], [3.654, 1.3, 12.666], [5.324, 3.781, 17.99], [1.364, 7.478, 16.134], [1.369, 9.116, 10.865], [4.527, 6.826, 13.808]]}, "run_times": ["melt and quench of 2 cells with the learned potential PET-MAD, 64 runs (168 atoms): 2,407 to 5,410 s each on 4 vCPUs (AMD EPYC, Intel Xeon).", "r²SCAN relaxation, 128 runs (168 atoms): 108 to 1,601 s each on 16 vCPUs (AMD EPYC, Intel Xeon).", "HSE06 single point, 4 runs (168 atoms): 664 to 1,218 s each on 16 vCPUs (AMD EPYC, Intel Xeon)."]}